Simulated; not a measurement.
{"formula": "Hf3MnAl3Si2", "space_group": "P-62m", "property": "relaxed structure and formation energy", "method": {"name": "r²SCAN", "program": "dft", "known_error": "On magnetic metals in our tests, it missed measured formation enthalpies by 0.08 eV per atom and volumes by 2% on average. Its competing phases and elements may have used any of our builds. Put on one zero, their energies agreed within 0.13 meV per atom in nine of ten, but about one magnetic run in fifty ended in another state."}, "notes": ["A learned potential took the relaxation's first steps, and DFT finished it. No distortion of lower symmetry was looked for, except any that an order of spins or orbitals brings, so the crystal may be unstable against one.", "The values with spin–orbit coupling rest on a further run, with no atom moved and the spins started along c. All the others leave it out.", "The hull is built from a list of measured and predicted phases of these elements, in the same method. Most of those were relaxed by a learned potential and then loosely by DFT, which in a few left the potential's cell as it was.", "In our tests the cohesive energies of 22 transition metals missed by 0.4 eV per atom on average, and a compound carries its elements' errors in proportion.", "The states at the Fermi level are averaged over about 0.1 eV.", "Our list of phases has no other structure of this formula, so none was compared.", "r²SCAN can give a metal moments that are too large, or that the real one lacks, and can choose the wrong order."], "values": {"formation_energy_eV_per_atom": -0.532, "energy_above_hull_meV_per_atom": 94, "cohesive_energy_eV_per_atom": 5.25, "band_gap_eV": 0.0, "states_at_fermi_level_per_eV_per_atom": 0.39, "unenhanced_sommerfeld_coefficient_mJ_per_K2_per_mol_of_atoms": 0.93, "density_g_per_cm3": 8.27, "volume_Å3_per_atom": 16.24, "magnetic_order": "antiferromagnetic", "kind_of_order_is_decided_in_this_method": true, "net_moment_μB_per_formula_unit": 0.0, "formation_energy_with_spin_orbit_eV_per_atom": -0.533, "band_gap_with_spin_orbit_eV": 0.0, "states_at_fermi_level_with_spin_orbit_per_eV_per_atom": 0.48, "dimensions_of_bonding": 3, "is_polar": false, "nearest_neighbours_Å": {"Mn–Al": 2.51, "Al–Si": 2.56, "Hf–Mn": 2.71}, "neighbours": {"Hf": "1 Mn at 2.71 Å, 4 Si at 2.79 Å, 6 Al (2 at 3.02 and 4 at 3.07 Å) and 4 Hf at 3.41 Å", "Mn": "6 Al at 2.51 Å and 3 Hf at 2.71 Å", "Al": "2 Mn at 2.51 Å, 2 Si at 2.56 Å, 2 Al at 2.67 Å and 6 Hf (2 at 3.02 and 4 at 3.07 Å)", "Si": "3 Al at 2.56 Å and 6 Hf at 2.79 Å"}, "shortest_distances_of_other_pairs_Å": {"Si–Si": 3.78, "Mn–Mn": 3.95}, "lowest_mixture_of_other_formulas": [{"formula": "HfAl3", "space_group": "I4/mmm", "share_of_atoms": 0.444, "formation_energy_eV_per_atom": -0.439, "structure_is_from": "the Materials Project"}, {"formula": "HfMnSi", "space_group": "Pnma", "share_of_atoms": 0.333, "formation_energy_eV_per_atom": -0.723, "structure_is_from": "the Materials Project"}, {"formula": "HfSi", "space_group": "Pnma", "share_of_atoms": 0.222, "formation_energy_eV_per_atom": -0.857, "structure_is_from": "the Materials Project"}], "energy_above_that_mixture_meV_per_atom": 94}, "structure": {"cell": {"a": 6.539, "c": 3.947}, "sites": [["Hf", "3f", 0.4144, 0, 0], ["Mn", "1a", 0, 0, 0], ["Al", "3g", 0.7638, 0, 0.5], ["Si", "2d", "1/3", "2/3", 0.5]], "relaxed_in": "r²SCAN", "before_relaxation": {"source": "a calculated one from the Alexandria database", "space_group": "P-62m", "cell": {"a": 6.554, "c": 3.966}, "sites": [["Hf", "3f", 0.4073, 0, 0], ["Mn", "1a", 0, 0, 0], ["Al", "3g", 0.7656, 0, 0.5], ["Si", "2d", "1/3", "2/3", 0.5]]}}, "notes_on_the_results": {"notes": ["The formation energy is relative to hcp Hf, antiferromagnetic δ-Mn (lower in r²SCAN than its usual form), fcc Al and diamond Si."]}, "run_times": {"relaxation_and_ground_state": ["The learned potential PET-OMat, first guess at the structure, which DFT may not use (9 atoms): 10 s on 4 vCPUs (AMD EPYC).", "r²SCAN single point, 7 runs: from 12 s (9 atoms, 360 k-points, light settings) to 49 s (9 atoms, 832 k-points, spin-polarised) on 4 vCPUs (AMD EPYC), summing to 3.1 min.", "r²SCAN single point, 4 runs (18 atoms, spin-polarised): from 17 s (180 k-points, light settings) to 33 s (384 k-points) on 16 vCPUs (AMD EPYC), summing to 98 s.", "r²SCAN relaxation, 5 runs (spin-polarised): from 16 s (9 atoms, 360 k-points, 5 steps) to 42 s (18 atoms, 128 k-points, 8 steps) on 16 vCPUs (AMD EPYC), summing to 2.1 min.", "r²SCAN single point with band energies (18 atoms, 384 k-points, bands at 139 k-points, spin-polarised): 87 s on 16 vCPUs (AMD EPYC).", "r²SCAN single point with density of states (18 atoms, 75 k-points, 600-point k-mesh for the density of states, spin-polarised): 36 s on 16 vCPUs (AMD EPYC).", "r²SCAN+SOC single point with density of states (18 atoms, 75 k-points, 600-point k-mesh for the density of states): 73 s on 16 vCPUs (AMD EPYC).", "Together these used 2.1 vCPU-hours."]}}